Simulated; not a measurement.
{"formula": "MoMnRh2", "space_group": "I4/mmm", "property": "electric field gradients and quadrupole couplings", "method": {"name": "r²SCAN", "program": "dft", "known_error": "In our tests on 74 crystals, none a known magnet or with a U, 83 quadrupole couplings lay typically 10% from the measured ones, but small ones can be far off, and in four salts with nearly degenerate d orbitals Fe's Mössbauer splittings were mostly 1.6 to 3 times too large."}, "notes": ["The gradients are for atoms at rest. Vzz is the tensor's principal value of largest size. A coupling is the size of eQVzz/h, for the isotope's tabulated quadrupole moment Q (Stone, IAEA, INDC(NDS)-0833, 2021).", "The gradients are those of the magnetic state, whose order, uneven filling of the orbitals or slight distortion can give a site a gradient or an asymmetry that the structure's symmetry forbids. Where it makes a site's atoms differ, the largest is given. An NQR line leaves out the hyperfine field of that order, which would split it.", "The remaining notes are on the crystal's structure and ground state.", "r²SCAN can give a metal moments that are too large, or that the real one lacks, and can choose the wrong order."], "caution": "Some of these results are doubtful; see the notes after them.", "values": {"sites": {"Mo": {"Vzz_1e21_V_per_m2": 2.39, "asymmetry": 0.0, "isotope": "95Mo", "quadrupole_coupling_size_MHz": 1.27, "highest_NQR_line_MHz": 0.382}, "Mn": {"Vzz_1e21_V_per_m2": 0.09, "asymmetry": 0.0, "Vzz_axis": "along c", "isotope": "55Mn", "quadrupole_coupling_size_MHz": 0.701, "highest_NQR_line_MHz": 0.21}, "Rh": {"Vzz_1e21_V_per_m2": 2.43, "asymmetry": 0.0}}}, "structure": {"cell": {"a": 3.889, "c": 7.471}, "sites": [["Mo", "2a", 0, 0, 0], ["Mn", "2b", 0, 0, 0.5], ["Rh", "4d", 0, 0.5, 0.25]], "relaxed_in": "r²SCAN", "starting_structure": "a calculated one from the Alexandria database"}, "ground_state": {"method": "r²SCAN", "program": "dft", "energy_above_hull_meV_per_atom": 62, "magnetic_order": "antiferromagnetic"}, "notes_on_the_results": {"notes": ["At Mn, a coarser mesh of k-points changes the gradient by 15%.", "By Löwdin's projections, Mn's d orbitals hold 5.54 electrons, and dxy + dx²−y² − (dxz + dyz)/2 − dz² is +0.05, with z along the axis of Vzz. These counts move charge from anions to cations, so they compare only between sites with like neighbours, and to about 0.03 electron. A positive imbalance makes Vzz more positive, but uneven p orbitals, which aren't counted, often outweigh it.", "At Mo and Rh, a coarser mesh of k-points may change the gradient by up to a quarter, or by 0.04 × 10²¹ V/m² where it is small."]}, "run_times": {"this_property": ["r²SCAN single point with electric field gradients, 2 runs (8 atoms, spin-polarised): 21 s (1,536 k-points) and 33 s (3,584 k-points) on 16 vCPUs (AMD EPYC).", "r²SCAN single point (8 atoms, 810 k-points, spin-polarised): 43 s on 4 vCPUs (AMD EPYC).", "Together these used 17 vCPU-minutes."]}}